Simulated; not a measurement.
{"title": "Infrared bands before and after a step. Co-reactant's ligand exchange, on α-cristobalite SiO₂(101) with 4.9 single silanols per nm²: first HfCl₄ binds at O–H and loses Cl as HCl; then H₂O replaces the grafted group's Cl with OH, releasing HCl (twice); and in this step H₂O replaces the grafted group's Cl with OH, releasing HCl", "sort": "co-reactant's ligand exchange", "process": "Steps of this sort occur in a co-reactant's half-cycle of atomic layer deposition. These molecules and this surface are one of many combinations that were calculated for comparison, and need not be a working process.", "equation": "O–HfCl(OH)₂* + H₂O → O–Hf(OH)₃* + HCl", "notation": "A star marks what is bound to the surface. The atoms before a grafted atom count the surface's hydrogens that its ligands have taken, and it may be bonded to more.", "surface": "α-cristobalite SiO₂(101) with 4.9 single silanols per nm², carrying the product of O–H* + HfCl₄ → O–HfCl₃* + HCl, and then of O–HfCl₃* + H₂O → O–HfCl₂(OH)* + HCl, and then of O–HfCl₂(OH)* + H₂O → O–HfCl(OH)₂* + HCl. Its Hf atom is bonded to one O and one OH of the face's own", "molecules": ["HfCl₄, hafnium tetrachloride", "H₂O, water", "HCl, hydrogen chloride"], "series": [{"series": "on α-cristobalite SiO₂(101) with 4.9 single silanols per nm²: first MCl₄ binds at O–H and loses Cl as HCl; then H₂O replaces the grafted group's Cl with OH, releasing HCl (twice); and in this step H₂O replaces the grafted group's Cl with OH, releasing HCl", "what_changes": "the central atom M", "here": "Hf"}, {"series": "on α-cristobalite SiO₂(101) with 4.9 single silanols per nm²: first HfL₄ binds at O–H and loses L as HL; then H₂O replaces the grafted group's L with OH, releasing HL (twice); and in this step H₂O replaces the grafted group's L with OH, releasing HL", "what_changes": "the ligand L", "here": "Cl"}, {"series": "on α-cristobalite SiO₂(101) with 4.9 single silanols per nm²: H₂O replaces one Cl of grafted HfCl₄ after another", "what_changes": "the number of ligands already replaced", "here": 2}], "method": {"structures": "The slab was cut from the bulk crystal, with two sheets of tetrahedra. Its lowest layers are held at the bulk's places, and their cut bonds are capped with H. Its top was annealed with the learned potential PET-MAD-S 1.6, and r²SCAN+rVV10 then chose among several forms. The cell has r²SCAN+rVV10's own lattice constants. A learned potential (or in a few steps a rule) proposed the step's product, and r²SCAN+rVV10 in our DFT code relaxed it and the surface before the step. Lower forms may exist. The periodic cell is 12.86 by 12.86 Å at 99°, with about 10 Å of vacuum along z. For this record each method relaxed all but the 40 held atoms again, in that same cell, by our quasi-Newton optimiser on VASP's forces, to 0.015 eV/Å unless a doubt says otherwise.", "dft": "Plane-wave PAW DFT in VASP 6.6.1, with a cutoff of 520 eV, the Γ point alone, Gaussian smearing of 0.01 eV, a dipole correction, and no spin unless a note says so. A value is r²SCAN+rVV10's unless it names another method.", "vibrations": "Each method's force constants are from central differences of its forces, at ±0.03 Å, or ±0.015 Å for an H on C, N, O, F or another H. Only the atoms whose positions are listed move: the added and the reacting groups, some other groups whose bond to H the step stretches, shortens or turns, and some of the atoms that hold them. The others are held in place, and atoms that a translation of the slab relates share their constants.", "bands": "A band gathers nearby modes with one assignment, and gives their summed intensity and their mean wavenumber, weighted by the intensities of r²SCAN+rVV10's modes. Another method's modes, and those with every moving H replaced by D, are matched by overlap, and left out where that is poor. Modes under 300 cm⁻¹ aren't given, nor the slab's own, nor most that are dark because like groups move out of phase. A band's coupling is the kinetic energy that the held neighbours would have as free masses, as a share of its own. It's stated from 4%, where the band is less sure, and the band is left out from 8%, or from 30% for a ligand's own motion. Some that are given still lie among the slab's own phonons, and would mix with them.", "assignments": "Our code makes the assignments, by each bond's share of the potential energy and the bends' kinetic energies. Shares are rough for bends, and for bonds in a ring or a bridge, so a name with a share under half is unsure too. “On” lists a group's bonded neighbours, and a dash says nothing of a bond's order. A skeletal bend changes the directions of the named atom's bonds to heavy atoms. Its share is scaled down above 1100 cm⁻¹, where such motion is mostly recoil. A group is called hydrogen-bonded if its H points towards a C, N, O or F within 2.2 Å, and weakly so within 2.6 Å. Those limits are 2.3 and 2.9 Å for a heavier chalcogen or halogen, and 1.8 and 2.05 Å for a hydride. A force constant is the Cartesian one between the bond's two atoms, along the bond, and not a valence one.", "intensities": "An intensity is the usual double-harmonic one, per mole of cells, for only the named directions of the field. The normal one is from the slope of the whole cell's dipole, so it includes the slab's screening, and is that for a field in the vacuum. That slope is found from the forces in fields of ±0.1 V/Å in PBEsol, and otherwise from the displacements. The in-plane one sums both directions, from PBEsol's Born charges by perturbation theory, with no dipole correction. These are rough on so few k-points, and what their sum misses zero by is taken off the slab's own heavy atoms. ", "anharmonicity": "“With anharmonicity” is an estimate for stretches of H, which takes each bond as a Morse oscillator whose exponent is from DFT's forces at ±0.06 Å, with one exponent for all of a carbon's H. It's rough for hydrogen-bonded groups."}, "known_errors": ["Against 27 measured bands of groups on oxides and nitrides, mostly as powders or films, r²SCAN+rVV10's wavenumbers (with anharmonicity for stretches of H, and otherwise harmonic) are a median 1.5% off, or 27 cm⁻¹, with 11 too high. 25 are within 6%, and the worst is 9% off. Of 24 differences of 20 cm⁻¹ or more between like bands, 19 have the right sign, and their median error is 60%. 2 more measured bands couldn't be matched with a calculated one. 1 hadn't finished, and couldn't turn the verdict. That missed our marks, which were a median of 2.5%, nine in ten within 6%, four signs in five, and differences to 50%.", "Intensities weren't checked on surfaces. In 21 measured bands of 8 small gases, r²SCAN+rVV10's are a median 18% off, and lie between 0.7 and 1.6 times the measured ones, which are themselves unsure by 10 to 20%.", "On 10 structures, letting one more shell of atoms move moved the bands above 1200 cm⁻¹ by a median of under 0.1% (at most 0.9%), and moved or split the lower ones by a median 0.7% (at most 7.4%). The former's intensities of over 10 km/mol changed by a median of under 1% (at most 87%).", "On 10 structures, a cutoff of 800 eV with finer grids (or on a metal a finer k-mesh and semicore shells) moved the bands above 1200 cm⁻¹ by a median 0.4% (at most 0.9%), and moved or split the lower ones by a median 0.2% (at most 2.1%). The former's intensities of over 10 km/mol changed by a median 3% (at most 25%).", "Wavenumbers are unscaled, and are for this one structure at rest, with its periodic images moving in phase. Overtones, Fermi resonances, line widths, temperature, other conformers and sites, and coupling to groups that are held are all left out."], "before_the_step": {"moving_atoms": "HfSi₃H₄O₅Cl", "modes_given": "15 of 42", "bands": [{"assignment": "O–H stretch of OH on Hf", "at": "O115", "modes": 1, "harmonic_per_cm": {"r²SCAN+rVV10": 3856, "rev-vdW-DF2": 3729, "PBEsol": 3754}, "with_anharmonicity_per_cm": 3670, "harmonic_with_D_per_cm": 2809, "bond_Å": {"r²SCAN+rVV10": 0.959, "rev-vdW-DF2": 0.969, "PBEsol": 0.969}, "force_constant_eV_per_Å2": 51.2}, {"assignment": "O–H stretch of OH on Hf", "at": "O112", "modes": 1, "harmonic_per_cm": {"r²SCAN+rVV10": 3805, "rev-vdW-DF2": 3682, "PBEsol": 3701}, "with_anharmonicity_per_cm": 3620, "harmonic_with_D_per_cm": 2769, "bond_Å": {"r²SCAN+rVV10": 0.962, "rev-vdW-DF2": 0.973, "PBEsol": 0.973}, "force_constant_eV_per_Å2": 49.6}, {"assignment": "O–H stretch of OH on Hf and Si", "at": "O104", "modes": 1, "harmonic_per_cm": {"r²SCAN+rVV10": 3685, "rev-vdW-DF2": 3564, "PBEsol": 3528}, "with_anharmonicity_per_cm": 3494, "harmonic_with_D_per_cm": 2682, "bond_Å": {"r²SCAN+rVV10": 0.97, "rev-vdW-DF2": 0.98, "PBEsol": 0.983}, "force_constant_eV_per_Å2": 46.0}, {"assignment": "O–H stretch of hydrogen-bonded OH on Si", "at": "O105", "modes": 1, "harmonic_per_cm": {"r²SCAN+rVV10": 3411, "rev-vdW-DF2": 3268, "PBEsol": 3141}, "with_anharmonicity_per_cm": 3158, "harmonic_with_D_per_cm": 2489, "bond_Å": {"r²SCAN+rVV10": 0.98, "rev-vdW-DF2": 0.993, "PBEsol": 1.002}, "force_constant_eV_per_Å2": 40.6, "hydrogen_bond": "1.80 Å from H to O"}, {"assignment": "bend of OH on Si", "at": "O105", "share_percent": 77, "modes": 1, "harmonic_per_cm": {"r²SCAN+rVV10": 1054, "rev-vdW-DF2": 1036, "PBEsol": 1060}}, {"assignment": "Si–O stretch of O on Hf and Si", "at": "O98", "share_percent": 37, "mixed_with": "bend of OH on Hf and Si (19%); Hf–O stretch of O on Hf and Si (16%)", "modes": 1, "harmonic_per_cm": {"r²SCAN+rVV10": 1043, "rev-vdW-DF2": 1011, "PBEsol": 1016}, "harmonic_with_D_per_cm": 1036, "bond_Å": {"r²SCAN+rVV10": 1.615, "rev-vdW-DF2": 1.628, "PBEsol": 1.627}, "force_constant_eV_per_Å2": 25.1}, {"assignment": "bend of OH on Hf and Si", "at": "O104", "share_percent": 63, "mixed_with": "Si–O stretch of O on Hf and Si (16%)", "modes": 1, "harmonic_per_cm": {"r²SCAN+rVV10": 1012, "rev-vdW-DF2": 981, "PBEsol": 961}}, {"assignment": "Si–O stretch of OH on Si", "at": "O105", "modes": 1, "harmonic_per_cm": {"r²SCAN+rVV10": 958, "rev-vdW-DF2": 923, "PBEsol": 941}, "harmonic_with_D_per_cm": 958, "bond_Å": {"r²SCAN+rVV10": 1.615, "rev-vdW-DF2": 1.629, "PBEsol": 1.624}, "force_constant_eV_per_Å2": 28.3}, {"assignment": "Si–O stretch of OH on Hf and Si", "at": "O104", "modes": 1, "harmonic_per_cm": {"r²SCAN+rVV10": 840, "rev-vdW-DF2": 807, "PBEsol": 815}, "harmonic_with_D_per_cm": 855, "bond_Å": {"r²SCAN+rVV10": 1.673, "rev-vdW-DF2": 1.687, "PBEsol": 1.684}, "force_constant_eV_per_Å2": 19.2}, {"assignment": "torsion of OH on Si", "at": "O105", "share_percent": 76, "modes": 1, "harmonic_per_cm": {"r²SCAN+rVV10": 800, "rev-vdW-DF2": 786, "PBEsol": 861}}, {"assignment": "bend of OH on Hf", "at": "O112", "coupling_percent": 12, "modes": 1, "harmonic_per_cm": {"r²SCAN+rVV10": 739, "rev-vdW-DF2": 717, "PBEsol": 731}}, {"assignment": "Hf–O stretch of OH on Hf", "at": "O115", "share_percent": 70, "mixed_with": "bend of OH on Hf (19%)", "modes": 1, "harmonic_per_cm": {"r²SCAN+rVV10": 637, "rev-vdW-DF2": 621, "PBEsol": 628}, "bond_Å": {"r²SCAN+rVV10": 1.97, "rev-vdW-DF2": 1.982, "PBEsol": 1.976}, "force_constant_eV_per_Å2": 18.7}, {"assignment": "bend of OH on Hf", "at": "O115", "share_percent": 59, "mixed_with": "Hf–O stretch of OH on Hf (16%); torsion of OH on Si (15%)", "modes": 1, "harmonic_per_cm": {"r²SCAN+rVV10": 512, "rev-vdW-DF2": 503, "PBEsol": 523}, "harmonic_with_D_per_cm": 400, "normal_intensity_km_per_mol": {"r²SCAN+rVV10": 0.3, "rev-vdW-DF2": 7.5, "PBEsol": 1.5}}, {"assignment": "torsion of OH on Hf", "at": "O112", "coupling_percent": 14, "modes": 1, "harmonic_per_cm": {"r²SCAN+rVV10": 458, "rev-vdW-DF2": 428, "PBEsol": 436}, "harmonic_with_D_per_cm": 347}, {"assignment": "torsion of OH on Hf", "at": "O115", "share_percent": 63, "mixed_with": "skeletal bend at Hf on Cl and four O (16%)", "coupling_percent": 25, "modes": 1, "harmonic_per_cm": {"r²SCAN+rVV10": 315, "rev-vdW-DF2": 307, "PBEsol": 317}, "harmonic_with_D_per_cm": 281}], "strongest_left_out_for_their_coupling": ["Hf–O stretch of OH on Hf", "Hf–Cl stretch of Cl on Hf", "bend of OH on Hf and Si", "Hf–O stretch of O on Hf and Si", "skeletal bend at Hf on Cl and four O"], "agreement": "rev-vdW-DF2's wavenumbers lie a mean 3.2% below r²SCAN+rVV10's, and it agrees on the order of 21 of 21 pairs of bands 20 to 200 cm⁻¹ apart. PBEsol's wavenumbers lie a mean 1.8% below r²SCAN+rVV10's, and it agrees on the order of 20 of 21 pairs of bands 20 to 200 cm⁻¹ apart.", "positions_Å": "Si74 1.25 10.60 11.09; Si81 5.07 12.33 11.44; Si82 1.31 15.46 11.54; O98 1.54 11.20 12.56; O104 4.75 11.65 12.93; O105 0.97 14.81 12.98; Hf110 2.74 11.40 14.06; Cl111 1.42 10.94 15.95; O112 3.86 9.74 14.30; H113 5.29 10.89 13.20; H114 3.63 9.15 15.03; O115 2.94 13.34 14.28; H116 1.67 14.33 13.47; H117 3.65 13.95 14.52"}, "after_the_step": {"moving_atoms": "HfSi₃H₅O₆", "modes_given": "17 of 45", "bands": [{"assignment": "O–H stretch of OH on Hf", "at": "O118", "modes": 1, "harmonic_per_cm": {"r²SCAN+rVV10": 3928, "rev-vdW-DF2": 3804, "PBEsol": 3828}, "with_anharmonicity_per_cm": 3743, "harmonic_with_D_per_cm": 2864, "bond_Å": {"r²SCAN+rVV10": 0.954, "rev-vdW-DF2": 0.964, "PBEsol": 0.964}, "force_constant_eV_per_Å2": 53.3}, {"assignment": "O–H stretch of OH on Hf", "at": "O115", "modes": 1, "harmonic_per_cm": {"r²SCAN+rVV10": 3852, "rev-vdW-DF2": 3728, "PBEsol": 3752}, "with_anharmonicity_per_cm": 3667, "harmonic_with_D_per_cm": 2806, "normal_intensity_km_per_mol": {"r²SCAN+rVV10": 0.4, "rev-vdW-DF2": 0.7, "PBEsol": 1.0}, "bond_Å": {"r²SCAN+rVV10": 0.959, "rev-vdW-DF2": 0.969, "PBEsol": 0.969}, "force_constant_eV_per_Å2": 51.2}, {"assignment": "O–H stretch of OH on Hf", "at": "O112", "modes": 1, "harmonic_per_cm": {"r²SCAN+rVV10": 3807, "rev-vdW-DF2": 3683, "PBEsol": 3708}, "with_anharmonicity_per_cm": 3623, "harmonic_with_D_per_cm": 2771, "bond_Å": {"r²SCAN+rVV10": 0.962, "rev-vdW-DF2": 0.973, "PBEsol": 0.973}, "force_constant_eV_per_Å2": 49.6}, {"assignment": "O–H stretch of OH on Hf and Si", "at": "O104", "modes": 1, "harmonic_per_cm": {"r²SCAN+rVV10": 3692, "rev-vdW-DF2": 3574, "PBEsol": 3540}, "with_anharmonicity_per_cm": 3501, "harmonic_with_D_per_cm": 2688, "bond_Å": {"r²SCAN+rVV10": 0.969, "rev-vdW-DF2": 0.979, "PBEsol": 0.982}, "force_constant_eV_per_Å2": 46.2}, {"assignment": "O–H stretch of hydrogen-bonded OH on Si", "at": "O105", "modes": 1, "harmonic_per_cm": {"r²SCAN+rVV10": 3333, "rev-vdW-DF2": 3199, "PBEsol": 3055}, "with_anharmonicity_per_cm": 3067, "harmonic_with_D_per_cm": 2433, "bond_Å": {"r²SCAN+rVV10": 0.984, "rev-vdW-DF2": 0.997, "PBEsol": 1.007}, "force_constant_eV_per_Å2": 39.0, "hydrogen_bond": "1.77 Å from H to O"}, {"assignment": "bend of OH on Si", "at": "O105", "modes": 1, "harmonic_per_cm": {"r²SCAN+rVV10": 1089, "rev-vdW-DF2": 1073, "PBEsol": 1107}, "harmonic_with_D_per_cm": 809}, {"assignment": "Si–O stretch of O on Hf and Si", "at": "O98", "share_percent": 53, "mixed_with": "Hf–O stretch of O on Hf and Si (19%)", "modes": 1, "harmonic_per_cm": {"r²SCAN+rVV10": 1050, "rev-vdW-DF2": 1017, "PBEsol": 1025}, "harmonic_with_D_per_cm": 1046, "bond_Å": {"r²SCAN+rVV10": 1.608, "rev-vdW-DF2": 1.621, "PBEsol": 1.619}, "force_constant_eV_per_Å2": 26.6}, {"assignment": "bend of OH on Hf and Si", "at": "O104", "modes": 1, "harmonic_per_cm": {"r²SCAN+rVV10": 1003, "rev-vdW-DF2": 976, "PBEsol": 954}}, {"assignment": "Si–O stretch of OH on Si", "at": "O105", "modes": 1, "harmonic_per_cm": {"r²SCAN+rVV10": 960, "rev-vdW-DF2": 925, "PBEsol": 943}, "harmonic_with_D_per_cm": 957, "bond_Å": {"r²SCAN+rVV10": 1.616, "rev-vdW-DF2": 1.63, "PBEsol": 1.624}, "force_constant_eV_per_Å2": 28.1}, {"assignment": "Si–O stretch of OH on Hf and Si", "at": "O104", "modes": 1, "harmonic_per_cm": {"r²SCAN+rVV10": 851, "rev-vdW-DF2": 819, "PBEsol": 828}, "harmonic_with_D_per_cm": 859, "bond_Å": {"r²SCAN+rVV10": 1.668, "rev-vdW-DF2": 1.682, "PBEsol": 1.679}, "force_constant_eV_per_Å2": 19.9}, {"assignment": "torsion of OH on Si", "at": "O105", "share_percent": 77, "modes": 1, "harmonic_per_cm": {"r²SCAN+rVV10": 817, "rev-vdW-DF2": 798, "PBEsol": 870}}, {"assignment": "bend of OH on Hf", "at": "O112", "coupling_percent": 12, "modes": 1, "harmonic_per_cm": {"r²SCAN+rVV10": 744, "rev-vdW-DF2": 737, "PBEsol": 748}}, {"assignment": "Hf–O stretch of OH on Hf", "at": "O118", "coupling_percent": 7, "modes": 1, "harmonic_per_cm": {"r²SCAN+rVV10": 698, "rev-vdW-DF2": 681, "PBEsol": 694}, "harmonic_with_D_per_cm": 679, "bond_Å": {"r²SCAN+rVV10": 1.919, "rev-vdW-DF2": 1.928, "PBEsol": 1.918}, "force_constant_eV_per_Å2": 24.9}, {"assignment": "Hf–O stretch of OH on Hf", "at": "O115", "share_percent": 54, "mixed_with": "bend of OH on Hf (31%)", "modes": 1, "harmonic_per_cm": {"r²SCAN+rVV10": 617, "rev-vdW-DF2": 610, "PBEsol": 618}, "normal_intensity_km_per_mol": {"r²SCAN+rVV10": 0.3, "rev-vdW-DF2": 0.5, "PBEsol": 1.0}, "bond_Å": {"r²SCAN+rVV10": 1.988, "rev-vdW-DF2": 1.999, "PBEsol": 1.993}, "force_constant_eV_per_Å2": 17.1}, {"assignment": "Hf–O stretch of OH on Hf", "at": "O112 O115", "share_percent": 61, "coupling_percent": 25, "modes": 2, "harmonic_per_cm": {"r²SCAN+rVV10": 552, "rev-vdW-DF2": 537, "PBEsol": 539}, "range_per_cm": [538, 560], "by_field_per_cm": {"normal": 539, "in_plane": 553}, "bond_Å": {"r²SCAN+rVV10": 2.017, "rev-vdW-DF2": 2.029, "PBEsol": 2.029}, "force_constant_eV_per_Å2": 15.1}, {"assignment": "torsion of OH on Hf", "at": "O112", "coupling_percent": 20, "modes": 1, "harmonic_per_cm": {"r²SCAN+rVV10": 448, "rev-vdW-DF2": 439, "PBEsol": 439}, "harmonic_with_D_per_cm": 344}], "strongest_left_out_for_their_coupling": ["bend of OH on Hf and Si", "torsion of OH on Hf", "skeletal bend at Hf on five O", "Hf–O stretch of OH on Hf and Si", "Hf–O stretch of O on Hf and Si"], "agreement": "rev-vdW-DF2's wavenumbers lie a mean 2.7% below r²SCAN+rVV10's, and it agrees on the order of 30 of 30 pairs of bands 20 to 200 cm⁻¹ apart. PBEsol's wavenumbers lie a mean 1.8% below r²SCAN+rVV10's, and it agrees on the order of 29 of 30 pairs of bands 20 to 200 cm⁻¹ apart.", "positions_Å": "Si74 1.25 10.60 11.10; Si81 5.07 12.34 11.45; Si82 1.31 15.46 11.54; O98 1.51 11.19 12.57; O104 4.75 11.67 12.94; O105 0.97 14.81 12.98; Hf110 2.72 11.39 14.08; O112 3.86 9.73 14.28; H113 5.29 10.90 13.21; H114 3.62 9.13 15.00; O115 2.93 13.36 14.26; H116 1.67 14.31 13.47; H117 3.70 13.93 14.29; O118 1.65 11.02 15.63; H120 1.05 11.32 16.31"}, "difference_spectrum": {"about": "r²SCAN+rVV10's harmonic spectrum of the moving groups alone, after the step less before, for a field along the normal, with Gaussian lines 20 cm⁻¹ wide at half height. These are its largest peaks above 1150 cm⁻¹ that come from the bands given, each as the km/mol of one line of the same height. A band that only shifts makes a loss beside a gain, though one of the two can be too low or too weak to be listed. Gases aren't included. Nor are any groups that were held, whose intensities can change by as much or more, as an adsorbate screens or turns them.", "peaks": [{"per_cm": 3928, "mostly": "O–H stretch of OH on Hf"}, {"per_cm": 3856, "mostly": "O–H stretch of OH on Hf"}, {"per_cm": 3815, "mostly": "O–H stretch of OH on Hf"}, {"per_cm": 3798, "mostly": "O–H stretch of OH on Hf"}, {"per_cm": 3697, "mostly": "O–H stretch of OH on Hf and Si"}, {"per_cm": 3680, "mostly": "O–H stretch of OH on Hf and Si"}, {"per_cm": 3411, "mostly": "O–H stretch of hydrogen-bonded OH on Si"}, {"per_cm": 3333, "mostly": "O–H stretch of hydrogen-bonded OH on Si"}], "held_groups": "By PBEsol's forces in fields of ±0.1 V/Å, and with each bond as a local mode, the held bonds' stretches' summed normal intensity goes from 321 to 314 km/mol for 5 O–H."}, "run_times": ["r²SCAN+rVV10 relaxation in VASP, after a rough warm-up in PBEsol, 2 runs (117 to 118 atoms): 1,192 to 2,145 s each on 32 vCPUs (AMD EPYC).", "r²SCAN+rVV10 force constants and dipole derivatives by finite differences in VASP, after a rough warm-up in PBEsol, 12 runs (117 to 118 atoms): 1,598 to 8,865 s each on 32 vCPUs (AMD EPYC).", "rev-vdW-DF2 relaxation in VASP, after a rough warm-up in PBEsol, 2 runs (117 to 118 atoms): 1,611 to 2,139 s each on 16 vCPUs (AMD EPYC).", "rev-vdW-DF2 force constants and dipole derivatives by finite differences in VASP, after a rough warm-up in PBEsol, 9 runs (117 to 118 atoms): 1,248 to 11,616 s each on 16 vCPUs (AMD EPYC).", "PBEsol relaxation in VASP, after a rough warm-up in PBEsol, 2 runs (117 to 118 atoms): 1,221 to 1,321 s each on 16 vCPUs (AMD EPYC).", "PBEsol force constants and dipole derivatives by finite differences in VASP, after a rough warm-up in PBEsol, 9 runs (117 to 118 atoms): 527 to 4,424 s each on 16 vCPUs (AMD EPYC, Intel Xeon).", "PBEsol Born charges by perturbation theory in VASP, after a rough warm-up in PBEsol, 2 runs (117 to 118 atoms): 5,183 to 6,245 s each on 16 vCPUs (AMD EPYC).", "PBEsol forces in two fields along the normal in VASP, after a rough warm-up in PBEsol, 2 runs (117 to 118 atoms): 444 to 476 s each on 16 vCPUs (AMD EPYC)."]}